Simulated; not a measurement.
{"material": "R-3m Sb(0001) on Cmcm LaRh(001)", "family": "joints between two conductors", "design": {"substrate": "LaRh", "film": "Sb", "fit": 1}, "method": "One abrupt interface between two stoichiometric slabs in vacuum, at 0 K, with the film strained to the substrate. Indices are on the axes of each space group's standard setting. Each crystal was relaxed beforehand in r²SCAN+rVV10 in VASP. The learned potential PET-MAD ranked its faces and endings, and with D3 chose the arrangement, and but for magnetic metals and some other magnets set the film's thinning and inner displacements and each slab's far face, which DFT holds as they are. r²SCAN+rVV10 in our DFT code (PAW, 480 eV, dipole correction) relaxed up to 6 Å on each side of the interface, and the same atoms of each slab alone, for up to three pairs of endings. The values are those of the pair with the highest work of separation less the cost of its two cuts, which is the potential's less what the bare slabs gain in DFT.", "check_against_measurements": {"summary": "The works were compared with published values for 30 pairs. The 6 pairs of solid elements, whose values rest on estimated surface energies, were 0.27 J/m² off (root mean square), but the 24 of a metal on a carbide, nitride or boride, mostly measured as liquid drops and then raised by 28% (the median by which the solid metals' calculated surface energies exceed their liquids' measured surface tensions), were 1.3 J/m² too high on average, and their differences hardly beat predicting none (1.15 against 1.26 J/m²). The work functions of 41 faces, nearly all of elements, were 0.31 eV off, and 0.11 eV too low on average. Works between other compounds, and the distance, are unchecked. About a fifth of the library was added after this comparison: most of its magnets, ordered alloys and semimetals, every crystal of over 24 atoms, and those with Pr, Nd or a noble gas.", "properties": {"work of separation": {"bar": "missed, with an error in a change of 1.18 J/m², against a bar of 0.45 and 1.44 for predicting no change", "least_change_taken_as_resolved": "1.45 J/m²"}, "contact potential": {"bar": "missed, with an error in a change of 0.41 eV, against a bar of 0.30 and 0.82 for predicting no change", "least_change_taken_as_resolved": "0.45 eV"}}}, "warnings": ["Nothing tests how far the two crystals would react in time, or whether this interface could be grown. Other faces, endings or oxygen contents can give very different values."], "caution": "Some of these results are doubtful; see the notes after them.", "substrate": {"formula": "LaRh", "space_group": "Cmcm", "lattice_lengths_A": [3.966, 11.513, 4.098], "face": "(001)", "cells_in_the_ending": 1, "outer_planes_before_relaxing": "LaRh, LaRh at 2.0 Å", "on_the_relaxed_bare_face": "each element's outermost atom lies at a depth of 0.0 Å for La and 0.2 Å for Rh", "bare_work_function_eV": 3.1}, "film": {"formula": "Sb", "space_group": "R-3m", "lattice_lengths_A": [4.33, 4.33, 11.337], "face": "(0001)", "cells_in_the_ending": 1, "outer_planes_before_relaxing": "Sb, Sb at 1.5 Å", "note": "The lattice lengths are the unstrained crystal's, and the bare levels the strained film's.", "bare_work_function_eV": 4.3}, "fit": "7 cells of Sb(0001) on 5 of LaRh(001), with [5-4-10] along [510], in 114.2 Å² and 116 atoms; the film is strained by +0.5% and −0.1% in the plane and −0.3% along its normal", "values": {"work_of_separation_J_per_m2": 1.83, "shortest_distance_across_A": 2.56, "contact_potential_eV": 1.2}, "standard_errors": {}, "definitions": {"work_of_separation_J_per_m2": "The energy to part the interface into two relaxed slabs, with the film still strained.", "shortest_distance_across_A": "The shortest distance between an atom of the substrate and one of the film.", "contact_potential_eV": "The film's work function less the substrate's, on the bare faces that join."}, "search": ["the learned potential PET-MAD, with D3's dispersion, relaxed 32 placings, and has a work of separation of 1.96 J/m² for this one", "LaRh ends, before relaxing and in one cell of its face, in LaRh, LaRh at 2.0 Å", "Sb ends, before relaxing and in one cell of its face, in Sb, Sb at 1.5 Å"], "other_endings": [], "bonding": "shortest distance across 2.56 Å (Sb–Rh, the film's atom first); contacts within 1.17 times their covalent radii and 0.7 Å of both atoms' shortest: Sb–Rh 13.1 per nm² at 2.56–3.02 Å, Sb–La 10.5 per nm² at 3.22–3.80 Å", "structure": {"cell_A": [[-9.915, -5.757, 0.0], [9.915, -5.757, 0.0], [0.0, 0.0, 38.4]], "symbols": "La Rh La Rh La Rh La Rh La Rh La Rh La Rh La Rh La Rh La Rh La Rh La Rh La Rh La Rh La Rh La Rh La Rh La Rh La Rh La Rh La Rh La Rh La Rh La Rh La Rh La Rh La Rh La Rh La Rh La Rh Sb Sb Sb Sb Sb Sb Sb Sb Sb Sb Sb Sb Sb Sb Sb Sb Sb Sb Sb Sb Sb Sb Sb Sb Sb Sb Sb Sb Sb Sb Sb Sb Sb Sb Sb Sb Sb Sb Sb Sb Sb Sb Sb Sb Sb Sb Sb Sb Sb Sb Sb Sb Sb Sb Sb Sb", "substrate_atoms": 60, "positions_from_the_learned_potential_A": [[-1.96, -4.52, 6.71], [7.93, -6.64, 6.9], [5.96, -7.44, 8.71], [-3.92, -4.68, 8.78], [-1.96, -4.23, 10.76], [7.97, -6.84, 10.8], [5.99, -7.4, 12.77], [-3.93, -4.76, 12.75], [-1.97, -4.28, 14.8], [7.9, -6.83, 14.83], [5.92, -7.36, 16.9], [-3.93, -5.23, 16.99], [2.01, -4.52, 6.71], [-7.93, -6.64, 6.9], [0.02, -1.68, 8.71], [0.05, -4.68, 8.78], [2.01, -4.23, 10.76], [-7.89, -6.84, 10.8], [0.03, -1.62, 12.83], [0.04, -4.71, 12.76], [2.05, -4.22, 14.79], [-7.83, -6.79, 14.86], [0.04, -1.44, 16.92], [0.28, -5.26, 17.04], [-5.92, -4.52, 6.71], [3.97, -6.64, 6.9], [2.0, -7.44, 8.71], [-7.89, -4.68, 8.78], [-5.92, -4.23, 10.76], [4.0, -6.84, 10.8], [2.01, -7.37, 12.75], [-7.92, -4.76, 12.74], [-5.93, -4.32, 14.77], [4.0, -6.92, 14.69], [1.94, -7.59, 16.71], [1.59, -10.59, 17.02], [5.97, -4.52, 6.71], [-3.97, -6.64, 6.9], [-5.93, -7.44, 8.71], [4.01, -4.68, 8.78], [5.98, -4.23, 10.76], [-3.93, -6.84, 10.8], [-5.96, -7.37, 12.77], [3.96, -4.76, 12.75], [5.94, -4.25, 14.68], [-3.98, -6.9, 14.71], [-5.89, -7.19, 17.18], [3.7, -5.27, 16.99], [0.02, -10.27, 6.71], [0.0, -6.64, 6.9], [-1.97, -7.44, 8.71], [7.98, -4.68, 8.78], [0.03, -9.99, 10.76], [0.04, -6.84, 10.8], [-1.99, -7.35, 12.74], [7.94, -4.77, 12.73], [-0.02, -10.0, 14.67], [-0.0, -6.78, 14.67], [-1.94, -7.48, 16.79], [-1.49, -10.47, 16.96], [5.42, -7.79, 31.69], [7.78, -6.97, 30.2], [5.9, -5.32, 27.88], [-1.66, -10.25, 26.4], [7.79, -6.96, 24.14], [5.88, -5.36, 22.63], [5.52, -7.99, 20.4], [7.83, -6.55, 19.42], [-0.25, -2.86, 31.69], [2.12, -2.03, 30.2], [0.24, -0.38, 27.88], [-7.32, -5.32, 26.4], [2.12, -2.03, 24.14], [0.23, -0.41, 22.63], [-0.17, -2.7, 20.39], [1.94, -3.67, 18.24], [-1.66, -10.26, 31.69], [0.7, -9.43, 30.2], [-1.18, -7.79, 27.88], [1.18, -6.96, 26.4], [0.7, -9.43, 24.14], [-1.16, -7.78, 22.68], [-2.43, -9.62, 20.4], [0.08, -9.47, 18.9], [4.0, -3.68, 31.69], [-3.55, -8.61, 30.2], [-5.43, -6.96, 27.88], [-3.07, -6.14, 26.4], [-3.54, -8.61, 24.14], [-5.43, -6.95, 22.62], [3.82, -3.73, 20.47], [5.9, -4.11, 17.89], [-7.33, -5.32, 31.69], [-4.96, -4.5, 30.2], [3.07, -8.61, 27.88], [5.43, -7.79, 26.4], [-4.96, -4.5, 24.14], [3.08, -8.61, 22.63], [-7.73, -5.71, 19.71], [-5.94, -4.01, 18.2], [1.17, -6.97, 31.69], [3.53, -6.14, 30.2], [1.65, -4.5, 27.88], [4.01, -3.68, 26.4], [3.54, -6.14, 24.14], [1.71, -4.46, 22.61], [-0.03, -6.48, 19.46], [3.37, -6.4, 19.45], [-3.08, -6.15, 31.69], [-0.72, -5.32, 30.2], [-2.6, -3.67, 27.88], [-0.24, -2.85, 26.4], [-0.71, -5.32, 24.14], [-2.54, -3.69, 22.61], [-3.11, -6.14, 19.62], [-1.81, -4.05, 18.13]], "relaxed_positions_A": [[-1.96, -4.52, 6.71], [7.93, -6.64, 6.9], [5.96, -7.44, 8.71], [-3.92, -4.68, 8.78], [-1.96, -4.23, 10.76], [7.97, -6.84, 10.8], [5.98, -7.44, 12.81], [-3.94, -4.8, 12.83], [-1.94, -4.25, 14.84], [7.89, -6.82, 14.96], [5.91, -7.41, 16.99], [-3.9, -5.16, 17.1], [2.01, -4.52, 6.71], [-7.93, -6.64, 6.9], [0.02, -1.68, 8.71], [0.05, -4.68, 8.78], [2.01, -4.23, 10.76], [-7.89, -6.84, 10.8], [0.03, -1.66, 12.82], [0.02, -4.73, 12.82], [2.04, -4.22, 14.88], [-7.89, -6.78, 14.92], [0.04, -1.45, 16.97], [0.48, -5.15, 17.19], [-5.92, -4.52, 6.71], [3.97, -6.64, 6.9], [2.0, -7.44, 8.71], [-7.89, -4.68, 8.78], [-5.92, -4.23, 10.76], [4.0, -6.84, 10.8], [2.02, -7.41, 12.77], [-7.91, -4.78, 12.79], [-5.94, -4.29, 14.82], [3.99, -6.9, 14.84], [1.94, -7.57, 16.77], [1.51, -10.52, 17.08], [5.97, -4.52, 6.71], [-3.97, -6.64, 6.9], [-5.93, -7.44, 8.71], [4.01, -4.68, 8.78], [5.98, -4.23, 10.76], [-3.93, -6.84, 10.8], [-5.96, -7.41, 12.8], [3.97, -4.8, 12.83], [5.96, -4.28, 14.75], [-3.93, -6.86, 14.82], [-5.86, -7.22, 17.07], [3.62, -5.19, 17.15], [0.02, -10.27, 6.71], [0.0, -6.64, 6.9], [-1.97, -7.44, 8.71], [7.98, -4.68, 8.78], [0.03, -9.99, 10.76], [0.04, -6.84, 10.8], [-1.98, -7.39, 12.77], [7.92, -4.81, 12.78], [-0.06, -10.02, 14.76], [0.02, -6.78, 14.78], [-1.89, -7.48, 16.86], [-1.48, -10.49, 17.17], [5.44, -7.83, 31.86], [7.8, -7.0, 30.36], [5.92, -5.36, 28.05], [-1.64, -10.29, 26.57], [7.81, -7.0, 24.31], [5.91, -5.42, 22.76], [5.55, -7.95, 20.54], [7.86, -6.54, 19.52], [-0.23, -2.89, 31.86], [2.14, -2.07, 30.36], [0.25, -0.42, 28.05], [-7.3, -5.36, 26.57], [2.14, -2.07, 24.31], [0.26, -0.45, 22.78], [-0.19, -2.72, 20.54], [2.0, -3.52, 18.47], [-1.64, -10.3, 31.86], [0.72, -9.47, 30.36], [-1.16, -7.82, 28.05], [1.2, -7.0, 26.57], [0.72, -9.47, 24.31], [-1.15, -7.81, 22.84], [-2.4, -9.63, 20.49], [0.13, -9.42, 19.06], [4.02, -3.72, 31.86], [-3.53, -8.65, 30.36], [-5.41, -7.0, 28.05], [-3.05, -6.18, 26.57], [-3.53, -8.65, 24.31], [-5.41, -6.98, 22.78], [3.86, -3.8, 20.62], [5.88, -4.08, 17.98], [-7.31, -5.36, 31.86], [-4.95, -4.54, 30.36], [3.09, -8.65, 28.05], [5.44, -7.82, 26.57], [-4.94, -4.54, 24.31], [3.1, -8.65, 22.79], [-7.77, -5.76, 19.69], [-5.98, -4.06, 18.24], [1.19, -7.01, 31.86], [3.55, -6.18, 30.36], [1.67, -4.53, 28.05], [4.03, -3.71, 26.57], [3.56, -6.18, 24.31], [1.71, -4.5, 22.76], [-0.02, -6.4, 19.57], [3.4, -6.41, 19.53], [-3.06, -6.18, 31.86], [-0.7, -5.36, 30.36], [-2.58, -3.71, 28.05], [-0.22, -2.89, 26.57], [-0.69, -5.36, 24.31], [-2.53, -3.73, 22.76], [-3.08, -6.12, 19.64], [-1.73, -4.05, 18.13]], "largest_force_eV_per_A": 0.05}, "notes_on_the_results": {"warnings": ["Sb has few states at its Fermi level, which its faces, strain or doping can therefore move, and it's calculated without spin–orbit coupling.", "The joined cell has rearranged, moving an atom of Sb in Sb by 1.9 Å, and another search could end elsewhere."]}, "run_times": ["structure search with the learned potential PET-MAD and D3 (116 atoms): 204 s on 16 vCPUs (AMD EPYC).", "r²SCAN+rVV10 relaxation of a slab in our DFT code, 3 runs (56 to 116 atoms): 72 to 358 s each on 16 vCPUs (AMD EPYC).", "r²SCAN+rVV10 single point of a slab in our DFT code (116 atoms): 615 s on 60 vCPUs (AMD EPYC).", "r²SCAN+rVV10 single point of a slab in our DFT code, 2 runs (56 to 60 atoms): 167 to 400 s each on 16 vCPUs (AMD EPYC)."]}